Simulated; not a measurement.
{"formula": "HfIr6Zn5", "space_group": "Cmmm", "property": "orbital make-up of the electronic states", "method": {"name": "r²SCAN, with Löwdin's projections of the states", "program": "our DFT code", "known_error": "In our tests on 61 crystals, our DFT code and VASP agreed within 0.05 eV on a centre and 1 point on a share nine times in ten, but another choice of orbitals often changes a share by 10 to 60% of itself, and typically moves a centre by 0.1 eV, or by 0.3 for an early metal's d and 0.7 for a metal's p."}, "notes": ["Our DFT code projects the states on free atoms' orbitals, made orthogonal by Löwdin's method, and our own script averages over energy, so counts and shares are approximate.", "A shell's centre is the mean energy of the middle 80% of its filled states, over all its element's atoms, and its marks are the means around their 10% and 90% points. Its count includes its share of the bonds, so a formally empty shell has one too.", "In our tests against measurement (in arXiv:1505.05245 and arXiv:2007.11150), r²SCAN put the d states of Zn and Cd 1.6 to 3.2 eV too high.", "Energies are from the Fermi level, and states are counted down to −12 eV, or −17 for Hf 5d and Zn 3d. A shell may have gaps between its marks, so its centre is a mean and needn't be a level. Weight in a distant band can pull a mark far out, and the centre too.", "Densities of states are of both spins, and are converged to about 5%, except beside narrow peaks and in dips. Those at the Fermi level are averaged over about 0.1 eV, so beside a steep edge they take in its tail.", "The rest of the states lies in shells that aren't named, such as most elements' outer s, or in no orbital, as between the atoms. Most metals' empty p shells aren't projected on, so their neighbours' counts and shares take in part of that weight.", "These states are calculated without spin–orbit coupling, which would split Hf 5d and Ir 5d."], "structure": {"cell": {"a": 4.311, "b": 12.875, "c": 6.112}, "sites": [["Hf", "2a", 0, 0, 0], ["Ir", "4l", 0, 0.5, 0.2616], ["Ir", "8n", 0, 0.1714, 0.255], ["Zn", "2d", 0, 0, 0.5], ["Zn", "4i", 0, 0.335, 0], ["Zn", "4j", 0, 0.3353, 0.5]], "relaxed_in": "r²SCAN", "starting_structure": "a calculated one from the Alexandria database"}, "values": {"filled_shells": {"Hf 5d": {"electrons_per_atom": 3.1, "centre_eV": -3.45, "lower_mark_eV": -6.4, "upper_mark_eV": -1.3}, "Ir 5d": {"electrons_per_atom": 8.3, "centre_eV": -2.5, "lower_mark_eV": -5.4, "upper_mark_eV": -0.7}, "Zn 3d": {"electrons_per_atom": 9.9, "centre_eV": -6.91, "lower_mark_eV": -7.4, "upper_mark_eV": -5.7}}, "states_at_the_fermi_level_per_eV_per_atom": 0.36, "mean_states_per_eV_per_atom_in_ranges_from_the_fermi_level": {"−1.5 to 0 eV": 0.97, "−0.3 to 0 eV": 0.45, "0 to 0.3 eV": 0.32, "0 to 1.5 eV": 0.22}, "shares_at_the_fermi_level_percent": {"Ir 5d": 64, "Hf 5d": 5, "Zn 3d": 3, "the rest": 28}, "states_at_the_fermi_level_per_eV_per_atom_of_its_element": {"Hf 5d": 0.23, "Ir 5d": 0.47, "Zn 3d": 0.024}}, "ground_state": {"method": "r²SCAN", "program": "our DFT code", "energy_above_hull_meV_per_atom": 62, "magnetic_order": "none"}, "notes_on_the_results": {"notes": ["Within 1.5 eV of the Fermi level the density of states, per eV and atom and averaged over about 0.1 eV, is highest (1.25) at −0.80 eV. Within 1.5 eV of the Fermi level it is lowest (0.11) at +1.05 eV."]}, "run_times": {"this_property": ["Our DFT code, r²SCAN single point with density of states (12 atoms, 486 k-points, 2,816-point k-mesh for the density of states): 74 s on 16 vCPUs (Intel Xeon)."]}}